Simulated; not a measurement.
{"conductor": "CoAl (CsCl type)", "space_group": "Pm-3m (221)", "shape": "a free-standing (110) film", "atoms_in_the_bare_cut's_repeat": "Al6Co6", "cover_on_the_upper_face": "F", "nominal_thickness_nm_at_PBEsol's_lattice": 1.2, "series": ["The (110) films of CoAl (CsCl type), with F on the upper face", "Covers on the 1.20 nm (110) film of CoAl (CsCl type)"], "about": "The ballistic conductance counts the channels that are open along the current, with the atoms at rest. It's the most that this perfect periodic structure could pass, with ideal contacts, and isn't a resistivity: a real line conducts far less once it's longer than a mean free path, and roughness can scatter its surface's states most.", "method": "Plane-wave PAW DFT in VASP, in PBEsol, r²SCAN and RPBE, at 450 eV, with the datasets F, Al and Co, about 13 Å of vacuum and no dipole correction. The structure is PBEsol's, and in r²SCAN and RPBE it's scaled evenly to that method's own bulk volume, without being relaxed again. The self-consistent run, which gives the work function, has a Gaussian smearing of 0.06 eV, and k-points that span 60 Å or more. In its fixed potential we took the bands and their slopes at 1520 k-points in PBEsol, on a mesh that is 3 times as fine near the Fermi level. Our own script then continued each level linearly across its cell of that mesh, found the chemical potential at 300 K, and averaged the number of open channels over the electrons' energies. The bulk's values are calculated likewise, along the same direction. The nominal thickness is that of a layer that holds the conductor's atoms at the bulk's mean volume for an atom. The adsorption energy is over the bare film and half of a molecule of F2, at 0 K and with no zero-point energy, so a negative one binds. 1 fΩ m² is 10⁻¹⁵ Ω m², and one quantum is 77.5 µS.", "structure_found_by": "It's a flat cut through the crystal. It keeps PBEsol's bulk lattice along its plane, in the shortest repeat. PBEsol relaxed all its atoms, both as cut and from a shaken start with no symmetry. The shaken one ended no lower, to within 5 meV, so PBEsol then relaxed the other. Longer repeats and other packings weren't searched, so it needn't be the lowest form, and a real film might reconstruct or break up. One F atom in each repeat was then set on the upper face at 6 places in turn, and the whole film was shaken and relaxed in PBEsol. Those ended up to 0.00 eV apart, and PBEsol relaxed the lowest, in any symmetry that it nearly had and that cost it no energy. Other coverages, other orders and starts beneath the face weren't tried. The cover has one atom in each repeat of the bare film, or 8.9 per nm². It's perfectly ordered, so it changes the bands but scatters nothing. Its atoms lie 2.8 Å apart, in rows that are 4.0 Å apart and run at 0° to [001] and 90° to [1-10]. PBEsol's relaxation has 0.1 eV of smearing, and k-points that span 40 Å or more. With those it also tried a start with parallel moments and one with mixed signs. No moment of 0.1 μB stayed that lowers the cell by 3 meV, so the final runs start with no spin.", "tests": "Our sums gave free electrons' exact conductance within 1% in one, two and three dimensions, but they can miscount at a node or a small gap, usually upwards, unless the mesh there is very fine. Several metals' bulk conductances are within about 1% of those that a second code, our DFT code, gave by another method, and CoSi's and CuAl2's within 3%. A finer mesh moved most tested bulks' by at most about 1%. In seven films, of Cu, Ru, Mo, NiAl, MoP, CoSi and NbAs, a cutoff of 600 eV, 5 Å more vacuum, denser k-points or a finer mesh for the bands moved r²SCAN's conductance by at most 1.1%, its excess energy by 0.4% and its work function by 0.03 eV (0.7%). ", "lab_check": "The conductance hasn't been checked against measurements. The work functions missed our check, on 24 clean faces of ten elements, in films of 1.5 nm or more, against Derry, Kern and Worth's recommended values (as arXiv:1902.07811 quotes them). On average r²SCAN's were 0.28 eV (5.9%) off, PBEsol's 0.20 eV (4.2%) and RPBE's 0.41 eV (8.7%), mostly too low, where our mark was 5%. Their changes between faces were 38 to 43% off, against a mark of 35%, though about 89% had the right sign.", "results": {"PBEsol": {"ballistic_conductance_along": {"[001]": {"in_quanta_of_2e2_over_h_per_nm_of_width": 8.92, "per_area_of_the_cross_section_per_fOhm_m2": 0.577, "the_bulk's_per_fOhm_m2": 0.486, "over_the_bulk's": 1.19, "over_the_bare_film's": 0.89, "quanta_with_the_chemical_potential_shifted_by_eV": {"-0.2": 11.9, "-0.1": 11.0, "+0.1": 7.62, "+0.2": 7.1}, "conductivity_over_the_bulk's_if_all_states_had_one_lifetime": 0.758}, "[1-10]": {"in_quanta_of_2e2_over_h_per_nm_of_width": 5.33, "per_area_of_the_cross_section_per_fOhm_m2": 0.344, "the_bulk's_per_fOhm_m2": 0.436, "over_the_bulk's": 0.79, "over_the_bare_film's": 0.825, "quanta_with_the_chemical_potential_shifted_by_eV": {"-0.2": 6.48, "-0.1": 6.12, "+0.1": 4.89, "+0.2": 5.2}, "conductivity_over_the_bulk's_if_all_states_had_one_lifetime": 0.467}}, "density_of_states_at_the_chemical_potential_per_eV_and_atom_of_the_conductor": 0.472, "the_bulk's_density_of_states": 0.343, "mean_of_the_two_faces'_work_functions_eV": 5.02, "adsorption_energy_eV_per_atom": -3.72}, "r²SCAN": {"lengths_scaled_by": 0.9994, "ballistic_conductance_along": {"[001]": {"in_quanta_of_2e2_over_h_per_nm_of_width": 8.84, "per_area_of_the_cross_section_per_fOhm_m2": 0.572, "the_bulk's_per_fOhm_m2": 0.416, "over_the_bulk's": 1.37, "over_the_bare_film's": 0.843, "quanta_with_the_chemical_potential_shifted_by_eV": {"-0.2": 10.9, "-0.1": 9.96, "+0.1": 7.8, "+0.2": 7.52}, "conductivity_over_the_bulk's_if_all_states_had_one_lifetime": 0.993}, "[1-10]": {"in_quanta_of_2e2_over_h_per_nm_of_width": 5.46, "per_area_of_the_cross_section_per_fOhm_m2": 0.353, "the_bulk's_per_fOhm_m2": 0.379, "over_the_bulk's": 0.932, "over_the_bare_film's": 0.839, "quanta_with_the_chemical_potential_shifted_by_eV": {"-0.2": 6.66, "-0.1": 6.35, "+0.1": 4.5, "+0.2": 4.44}, "conductivity_over_the_bulk's_if_all_states_had_one_lifetime": 0.567}}, "density_of_states_at_the_chemical_potential_per_eV_and_atom_of_the_conductor": 0.42, "the_bulk's_density_of_states": 0.299, "mean_of_the_two_faces'_work_functions_eV": 5.0, "adsorption_energy_eV_per_atom": -3.92}, "RPBE": {"lengths_scaled_by": 1.0172, "ballistic_conductance_along": {"[001]": {"in_quanta_of_2e2_over_h_per_nm_of_width": 8.66, "per_area_of_the_cross_section_per_fOhm_m2": 0.55, "the_bulk's_per_fOhm_m2": 0.467, "over_the_bulk's": 1.18, "over_the_bare_film's": 0.873, "quanta_with_the_chemical_potential_shifted_by_eV": {"-0.2": 11.6, "-0.1": 10.6, "+0.1": 7.52, "+0.2": 7.02}, "conductivity_over_the_bulk's_if_all_states_had_one_lifetime": 0.767}, "[1-10]": {"in_quanta_of_2e2_over_h_per_nm_of_width": 5.23, "per_area_of_the_cross_section_per_fOhm_m2": 0.333, "the_bulk's_per_fOhm_m2": 0.419, "over_the_bulk's": 0.795, "over_the_bare_film's": 0.822, "quanta_with_the_chemical_potential_shifted_by_eV": {"-0.2": 6.62, "-0.1": 6.21, "+0.1": 4.76, "+0.2": 5.17}, "conductivity_over_the_bulk's_if_all_states_had_one_lifetime": 0.479}}, "density_of_states_at_the_chemical_potential_per_eV_and_atom_of_the_conductor": 0.497, "the_bulk's_density_of_states": 0.374, "mean_of_the_two_faces'_work_functions_eV": 4.88, "adsorption_energy_eV_per_atom": -3.41}}, "agreement_on_the_conductance_per_area": {"[001]": {"range_across_methods_as_percent_of_their_mean": 5, "it_is": "above the bulk's in every method"}, "[1-10]": {"range_across_methods_as_percent_of_their_mean": 6, "it_is": "below the bulk's in every method"}}, "inside_the_film": {"about": "In PBEsol. The shares of the conductance along [001] weigh each state by its projections on the atoms' spheres, which favour d orbitals.", "layers": 6, "spacings_of_the_top_layers_in_the_bulk_and_here_A": [[1.996, 1.997], [1.996, 1.994], [1.996, 1.999]], "the_cover": {"atoms_per_nm2": 8.9, "height_over_the_conductor's_highest_atom_A": 1.21, "bonds_within_1.25_times_its_shortest_A": {"Al": [1.98, 1.98], "Co": [2.09]}, "percent_of_the_conductance": 0.9}, "percent_of_the_conductance_by_layer_from_the_top": [["AlCo", 20.6], ["AlCo", 16.0], ["AlCo", 9.9], ["AlCo", 9.9], ["AlCo", 14.2], ["AlCo", 28.5]]}, "structure_in_PBEsol": {"repeat_A": [[2.8232, 0.0, 0.0], [0.0, 3.9926, 0.0]], "currents'_directions": {"[001]": [1.0, 0.0, 0.0], "[1-10]": [0.0, 1.0, 0.0]}, "atoms_A": [["Al", 1.512, -0.088, 7.429], ["Co", 0.101, 1.908, 7.621], ["Al", 1.512, 1.906, 9.528], ["Co", 0.101, -0.092, 9.544], ["Al", 1.512, -0.089, 11.515], ["Co", 0.101, 1.905, 11.536], ["Al", 1.512, 1.917, 13.545], ["Co", 0.101, -0.083, 13.504], ["Al", 1.512, -0.078, 15.482], ["Co", 0.101, 1.921, 15.555], ["Al", 1.512, 2.036, 17.694], ["Co", 0.101, 0.102, 17.338], ["F", 0.101, 2.713, 18.904]]}, "run_times": ["PBEsol relaxation of a bulk crystal, in VASP (2 atoms): 5 s on 16 vCPUs (AMD EPYC).", "PBEsol bands of a bulk crystal, in VASP (2 atoms): 82 s on 16 vCPUs (AMD EPYC).", "r²SCAN relaxation of a bulk crystal, in VASP, 2 runs (2 atoms): 16 to 30 s each on 16 vCPUs (AMD EPYC).", "r²SCAN bands of a bulk crystal, in VASP (2 atoms): 194 s on 16 vCPUs (AMD EPYC).", "RPBE relaxation of a bulk crystal, in VASP, 2 runs (2 atoms): 6 to 12 s each on 16 vCPUs (AMD EPYC).", "RPBE bands of a bulk crystal, in VASP (2 atoms): 70 s on 16 vCPUs (AMD EPYC).", "PBEsol relaxation of a film, in VASP, 11 runs (12 to 13 atoms): 57 to 1,515 s each on 16 vCPUs (AMD EPYC, Intel Xeon).", "PBEsol single point of a film, in VASP, 5 runs (12 to 13 atoms): 142 to 257 s each on 16 vCPUs (AMD EPYC, Intel Xeon).", "PBEsol bands of a film, in VASP, 2 runs (12 to 13 atoms): 1,758 to 2,096 s each on 16 vCPUs (AMD EPYC, Intel Xeon).", "PBEsol single point of a bulk crystal, in VASP (2 atoms): 19 s on 16 vCPUs (AMD EPYC).", "r²SCAN bands of a film, in VASP, 2 runs (12 to 13 atoms): 4,993 to 8,408 s each on 16 vCPUs (AMD EPYC, Intel Xeon).", "r²SCAN single point of a bulk crystal, in VASP (2 atoms): 67 s on 16 vCPUs (AMD EPYC).", "RPBE bands of a film, in VASP, 2 runs (12 to 13 atoms): 1,917 to 2,640 s each on 16 vCPUs (AMD EPYC, Intel Xeon).", "RPBE single point of a bulk crystal, in VASP (2 atoms): 67 s on 16 vCPUs (AMD EPYC).", "PBEsol relaxation of a film, in VASP, which ended unfinished, 2 runs (13 atoms): 1,107 to 1,587 s each on 16 vCPUs (AMD EPYC).", "PBEsol relaxation of a molecule, in VASP, 2 runs (2 atoms): 6 to 47 s each on 16 vCPUs (AMD EPYC).", "PBEsol single point of a molecule, in VASP (2 atoms): 12 s on 16 vCPUs (AMD EPYC).", "r²SCAN single point of a film, in VASP (12 atoms): 340 s on 16 vCPUs (AMD EPYC).", "r²SCAN relaxation of a molecule, in VASP, 2 runs (2 atoms): 22 to 31 s each on 16 vCPUs (AMD EPYC).", "r²SCAN single point of a molecule, in VASP (2 atoms): 42 s on 16 vCPUs (AMD EPYC).", "RPBE single point of a film, in VASP (12 atoms): 124 s on 16 vCPUs (AMD EPYC).", "RPBE relaxation of a molecule, in VASP, 2 runs (2 atoms): 8 to 17 s each on 16 vCPUs (AMD EPYC).", "RPBE single point of a molecule, in VASP (2 atoms): 12 s on 16 vCPUs (AMD EPYC)."]}